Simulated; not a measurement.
{"material": "amorphous SiO₂/largely crystalline HfO₂ with an oxide layer of 50% Be and 50% Sn", "family": "dipole layers between amorphous silica and largely crystalline hafnia", "design": {"dopant": "Sn", "codopant": "Be", "share": 50}, "added_cations_1e14_per_cm2": {"Be": 3.63, "Sn": 3.63}, "method": "Learned potentials made this structure. NEP89 quenched the two films, and PET-MAD relaxed them, and then, with every mass set to 25 u, melted the middle of the stack at 5000 K, held it at 3200 K for 4.5 ps, cooled it to 1400 K in 9 ps and then to 100 K, and relaxed it. r²SCAN at 500 eV (PAW, Γ point, dipole correction) then relaxed it for up to 12 steps, towards 0.12 eV/Å. Atoms tagged 0 stayed where the potentials put them, and those tagged 2 moved as one body. The undoped stacks' and crystalline oxides' values were calculated beforehand in the DFT code, with the same PAW files. A threshold shift is the vacuum step of a blank, which is the same stack with a layer of HfO₂, less this stack's.", "check_against_measurements": "This method missed its check: for six elements, differences between mean shifts were 0.32 V off, where 0.25 was allowed and predicting no change gives 0.44. That supports a large change's direction, and not its size. The other quantities are unchecked. No measured shift was compared for Be. No measured shift was compared for Sn.", "limits": "There is no silicon channel, gate metal or fixed charge, and the layer was put at the interface by hand. The potentials have no explicit long-range electrostatics. PET-MAD's energies favour large dipoles more than r²SCAN's do, so it probably exaggerates differences between layers. The slab's free faces can set its gap. The melt's height is fixed by an assumed volume for each oxide, which the added thickness mostly repeats.", "note": "This is one small glass. Its step scatters from glass to glass by 0.6 to 1.2 V, depending on the layer, so only the mean of many is a prediction. A state's shares are as the DFT code divides it among the atoms, and another division would give other shares.", "zero_of_the_shifts": "The blank only adds HfO₂ to HfO₂, which should shift nothing, yet its vacuum step lies 0.26 ± 0.05 V from that of the stack with no layer, for an unknown cause. So the zero of these shifts is unsure by about that much, and those from the blank were mostly more negative than the measured ones.", "threshold_shift_of_all_cells_V": {"mean": -0.002, "standard_error": 0.074, "cells": 120, "mean_from_the_stack_with_no_layer": 0.257}, "r2SCAN": {"vacuum_step_hafnia_less_silica_eV": -1.577, "slab_gap_eV": 3.574, "highest_filled_state_shares": {"O": 0.95, "Si": 0.03, "Hf": 0.01, "Sn": 0.01, "Be": 0.01}, "lowest_empty_state_shares": {"O": 0.56, "Si": 0.01, "Hf": 0.12, "Sn": 0.3, "Be": 0.01}, "threshold_shift_V": -0.248, "largest_force_left_eV_per_angstrom": 0.534, "dopants": {"Be": {"effective_coordination_number": 3.16, "oxygen_bond_angstrom": 1.577, "share_of_its_oxygens_on_Si": 0.42, "share_of_its_oxygens_on_Hf": 0.75}, "Sn": {"effective_coordination_number": 5.41, "oxygen_bond_angstrom": 2.058, "share_of_its_oxygens_on_Si": 0.05, "share_of_its_oxygens_on_Hf": 0.89}}, "Si_O_Si_bridges": 44, "oxygens_on_one_Si": 8, "O_O_bonds": 0}, "structure_from_the_learned_potentials": {"cell_angstrom": [10.5, 10.5, 28.0], "elements": "O Si O O O O O O Si Si O O O Si O O O Si O O Si O O O Si Si O Si Si Si Si O O O O O O Si Si O Si O Si O O O O O Si Si O O O Si O O O Si O O Si O Si O O Si Si O O O O O Hf O O O Hf O O O O O O O O O Hf O Hf O O O O O O O Hf O O O O O Hf O Hf O O O Hf O Hf Hf Hf O O O Hf O Hf Hf O O O Hf Hf O Hf O Hf O O Hf O O O Hf O Hf Hf Hf O Hf O O O O O Sn O O O Sn Be Be O O Sn O Sn Be O O Be O", "tags": "11000011000111110101000110110001100010001001010111000100100101010110100021211122221122221212212211122111121222221212111121122122212211111212211111111111111111111111", "positions_angstrom": [[9.012, 5.667, 12.606], [0.717, 1.181, 9.187], [7.84, 9.416, 5.552], [8.157, 5.403, 7.342], [1.144, 0.239, 5.799], [3.814, 4.537, 5.54], [6.108, 8.844, 10.244], [6.688, 0.875, 9.595], [5.002, 1.686, 6.075], [2.759, 5.348, 6.502], [5.724, 2.92, 5.329], [3.046, 2.109, 10.916], [4.214, 10.457, 9.658], [3.074, 0.473, 10.728], [6.956, 4.618, 11.479], [5.664, 6.878, 12.084], [7.448, 3.324, 8.85], [8.333, 5.427, 11.14], [1.737, 1.59, 7.921], [0.678, 1.326, 12.663], [8.158, 5.497, 5.714], [0.932, 2.723, 5.601], [3.029, 6.828, 5.921], [9.164, 4.878, 9.848], [9.342, 9.112, 11.628], [9.995, 9.21, 8.605], [9.759, 8.621, 10.124], [8.551, 5.359, 14.172], [6.322, 9.556, 6.118], [4.019, 7.942, 6.536], [8.679, 4.283, 8.392], [5.231, 5.783, 9.88], [10.181, 8.489, 12.841], [1.177, 5.092, 6.401], [6.14, 9.698, 7.736], [0.122, 8.522, 5.556], [8.76, 2.527, 12.397], [4.744, 5.787, 8.398], [5.435, 4.437, 5.783], [9.903, 0.354, 8.654], [5.515, 5.365, 11.414], [5.652, 0.36, 5.458], [0.051, 3.935, 6.179], [3.917, 4.49, 14.575], [9.838, 3.474, 7.574], [5.178, 3.052, 9.894], [8.956, 8.503, 7.592], [4.403, 4.32, 11.926], [9.904, 1.657, 11.725], [6.229, 2.3, 8.966], [4.578, 7.365, 7.973], [5.369, 8.294, 5.704], [9.338, 4.465, 5.225], [6.728, 7.839, 11.303], [8.583, 6.984, 5.314], [2.973, 9.179, 6.446], [0.017, 2.194, 10.27], [1.333, 9.26, 6.403], [5.412, 1.902, 7.62], [7.136, 4.256, 17.014], [9.041, 8.372, 5.97], [6.728, 2.562, 14.575], [1.845, 1.586, 6.301], [9.209, 0.186, 11.522], [5.596, 4.886, 7.345], [4.478, 2.777, 11.328], [5.758, 10.082, 9.276], [3.397, 1.702, 5.892], [1.629, 0.145, 10.08], [3.217, 5.222, 8.085], [0.969, 8.95, 7.96], [6.674, 5.241, 5.085], [6.597, 7.831, 22.489], [1.53, 2.11, 15.144], [0.053, 6.093, 22.862], [4.77, 5.139, 17.036], [8.301, 9.657, 17.448], [9.507, 2.567, 19.275], [2.495, 9.589, 22.91], [5.3, 9.58, 22.859], [2.814, 4.333, 21.086], [0.094, 4.344, 20.899], [4.283, 9.638, 19.32], [7.098, 0.937, 16.994], [2.496, 6.083, 22.904], [8.069, 0.834, 21.098], [6.595, 0.832, 22.486], [7.741, 9.585, 22.915], [0.511, 4.321, 18.797], [0.1, 0.836, 20.902], [8.346, 9.441, 14.985], [0.046, 2.596, 22.853], [2.819, 0.834, 21.094], [4.394, 7.863, 17.401], [5.35, 7.826, 20.901], [8.072, 7.838, 21.105], [8.33, 6.057, 17.407], [6.749, 2.585, 18.922], [7.722, 8.759, 12.294], [5.343, 4.33, 20.893], [2.489, 2.588, 22.904], [1.108, 9.592, 14.976], [5.636, 0.821, 18.727], [9.606, 0.915, 17.277], [10.028, 8.406, 14.854], [0.102, 7.85, 20.91], [2.092, 4.407, 17.191], [8.066, 4.34, 21.093], [3.934, 6.083, 21.376], [7.737, 2.585, 22.904], [9.184, 6.088, 21.389], [1.346, 4.337, 22.482], [3.104, 6.204, 17.653], [5.349, 0.827, 20.898], [1.504, 6.109, 18.992], [5.299, 6.076, 22.854], [5.807, 7.836, 18.79], [5.994, 10.212, 13.838], [0.402, 7.888, 18.746], [1.91, 0.572, 13.935], [5.294, 2.584, 22.851], [9.455, 9.582, 19.187], [7.279, 7.826, 17.284], [1.352, 7.838, 22.492], [1.346, 0.837, 22.487], [4.232, 6.022, 19.303], [3.935, 9.584, 21.381], [7.742, 6.082, 22.913], [9.179, 2.589, 21.379], [9.795, 8.198, 17.028], [0.051, 9.596, 22.873], [3.93, 2.584, 21.375], [4.183, 2.488, 19.153], [4.76, 2.663, 16.389], [6.825, 9.67, 18.918], [5.627, 0.994, 15.379], [9.616, 4.28, 17.362], [6.592, 4.333, 22.481], [0.434, 0.838, 18.824], [9.188, 9.589, 21.393], [2.82, 7.836, 21.097], [5.626, 4.334, 18.711], [1.506, 2.617, 19.175], [9.454, 6.248, 19.077], [6.936, 5.62, 14.453], [1.931, 7.878, 17.214], [1.49, 9.553, 19.08], [2.917, 3.267, 15.728], [2.287, 0.923, 17.685], [8.902, 3.87, 14.597], [3.879, 0.974, 14.395], [3.082, 9.523, 17.682], [7.327, 9.508, 13.751], [8.134, 2.85, 13.747], [6.815, 5.973, 18.898], [4.74, 0.051, 17.003], [5.77, 4.266, 15.331], [9.269, 6.448, 15.198], [8.356, 2.603, 17.567], [2.81, 2.074, 18.598], [7.817, 6.882, 10.6], [3.275, 10.355, 12.239], [4.669, 0.477, 12.981], [5.229, 1.702, 12.215]]}, "structure_after_r2SCAN": {"cell_angstrom": [10.5, 10.5, 28.0], "elements": "O Si O O O O O O Si Si O O O Si O O O Si O O Si O O O Si Si O Si Si Si Si O O O O O O Si Si O Si O Si O O O O O Si Si O O O Si O O O Si O O Si O Si O O Si Si O O O O O Hf O O O Hf O O O O O O O O O Hf O Hf O O O O O O O Hf O O O O O Hf O Hf O O O Hf O Hf Hf Hf O O O Hf O Hf Hf O O O Hf Hf O Hf O Hf O O Hf O O O Hf O Hf Hf Hf O Hf O O O O O Sn O O O Sn Be Be O O Sn O Sn Be O O Be O", "tags": "11000011000111110101000110110001100010001001010111000100100101010110100021211122221122221212212211122111121222221212111121122122212211111212211111111111111111111111", "positions_angstrom": [[9.42, 5.815, 12.345], [0.754, 1.159, 9.154], [7.84, 9.416, 5.552], [8.157, 5.403, 7.342], [1.144, 0.239, 5.799], [3.814, 4.537, 5.54], [6.214, 8.924, 10.295], [6.771, 0.871, 9.568], [5.002, 1.686, 6.075], [2.759, 5.348, 6.502], [5.724, 2.92, 5.329], [3.186, 2.112, 11.044], [4.283, 10.497, 9.636], [3.161, 0.492, 10.715], [7.115, 4.747, 11.504], [5.805, 6.97, 12.04], [7.448, 3.324, 8.85], [8.491, 5.521, 11.053], [1.737, 1.59, 7.921], [0.84, 1.386, 12.563], [8.158, 5.497, 5.714], [0.932, 2.723, 5.601], [3.029, 6.828, 5.921], [9.249, 4.902, 9.774], [9.53, 9.248, 11.56], [9.995, 9.21, 8.605], [9.799, 8.637, 10.094], [9.14, 5.718, 13.964], [6.322, 9.556, 6.118], [4.019, 7.942, 6.536], [8.679, 4.283, 8.392], [5.248, 5.732, 9.878], [10.592, 8.692, 12.604], [1.177, 5.092, 6.401], [6.14, 9.698, 7.736], [0.122, 8.522, 5.556], [9.052, 2.765, 12.262], [4.744, 5.787, 8.398], [5.435, 4.437, 5.783], [9.903, 0.354, 8.654], [5.642, 5.449, 11.412], [5.652, 0.36, 5.458], [0.051, 3.935, 6.179], [4.509, 5.651, 14.35], [9.838, 3.474, 7.574], [5.293, 2.974, 10.026], [8.956, 8.503, 7.592], [4.565, 4.374, 12.006], [10.089, 1.762, 11.641], [6.258, 2.281, 8.957], [4.578, 7.365, 7.973], [5.369, 8.294, 5.704], [9.338, 4.465, 5.225], [6.908, 7.911, 11.296], [8.583, 6.984, 5.314], [2.973, 9.179, 6.446], [0.148, 2.261, 10.169], [1.333, 9.26, 6.403], [5.412, 1.902, 7.62], [7.821, 4.863, 16.619], [9.041, 8.372, 5.97], [7.174, 3.185, 14.22], [1.845, 1.586, 6.301], [9.307, 0.317, 11.475], [5.596, 4.886, 7.345], [4.607, 2.813, 11.47], [5.822, 10.093, 9.27], [3.397, 1.702, 5.892], [1.71, 0.178, 10.079], [3.217, 5.222, 8.085], [0.969, 8.95, 7.96], [6.674, 5.241, 5.085], [7.458, 8.492, 22.026], [2.158, 2.906, 14.393], [0.914, 6.754, 22.399], [5.422, 5.557, 16.742], [9.013, 10.298, 17.01], [10.336, 3.215, 18.789], [3.356, 10.25, 22.446], [6.161, 10.242, 22.396], [3.675, 4.995, 20.622], [0.955, 5.006, 20.436], [5.075, 10.243, 18.836], [7.824, 1.601, 16.447], [3.357, 6.744, 22.44], [8.931, 1.496, 20.635], [7.457, 1.493, 22.022], [8.603, 10.246, 22.452], [1.27, 5.002, 18.32], [0.962, 1.497, 20.439], [8.893, 9.864, 14.685], [0.907, 3.257, 22.39], [3.681, 1.495, 20.631], [5.146, 8.501, 16.873], [6.212, 8.487, 20.437], [8.933, 8.5, 20.641], [9.105, 6.737, 17.06], [7.605, 3.203, 18.501], [7.991, 8.784, 12.253], [6.204, 4.992, 20.43], [3.351, 3.249, 22.441], [1.431, 10.186, 14.876], [6.472, 1.481, 18.319], [10.352, 1.562, 16.799], [10.572, 8.827, 14.572], [0.963, 8.511, 20.446], [2.62, 5.251, 16.574], [8.927, 5.001, 20.629], [4.795, 6.744, 20.913], [8.598, 3.246, 22.441], [10.045, 6.75, 20.925], [2.207, 4.998, 22.019], [3.858, 6.861, 17.182], [6.21, 1.488, 20.434], [2.345, 6.768, 18.564], [6.16, 6.738, 22.391], [6.52, 8.483, 18.322], [6.394, 10.421, 13.685], [1.223, 8.545, 18.308], [2.307, 1.028, 13.793], [6.156, 3.245, 22.388], [10.285, 10.248, 18.698], [7.958, 8.466, 16.861], [2.213, 8.5, 22.029], [2.208, 1.499, 22.024], [5.059, 6.757, 18.836], [4.796, 10.245, 20.918], [8.603, 6.743, 22.45], [10.041, 3.25, 20.916], [10.42, 8.602, 16.69], [0.913, 10.258, 22.41], [4.791, 3.246, 20.911], [5.002, 3.126, 18.642], [5.018, 3.258, 15.525], [7.63, 10.322, 18.48], [6.059, 1.573, 14.874], [10.313, 4.948, 16.948], [7.453, 4.994, 22.018], [1.234, 1.514, 18.332], [10.049, 10.25, 20.93], [3.682, 8.498, 20.634], [6.48, 4.964, 18.34], [2.344, 3.334, 18.575], [10.299, 6.852, 18.7], [7.576, 6.146, 14.207], [2.672, 8.525, 16.742], [2.303, 10.225, 18.581], [3.348, 4.222, 15.019], [3.024, 1.582, 17.157], [9.466, 4.22, 14.448], [4.183, 0.74, 14.501], [3.86, 10.201, 17.11], [7.714, 9.729, 13.619], [8.598, 3.269, 13.588], [7.615, 6.628, 18.494], [5.529, 0.808, 16.664], [6.297, 4.883, 15.014], [9.935, 6.831, 14.869], [9.12, 3.252, 17.019], [3.638, 2.753, 17.992], [7.89, 6.933, 10.492], [3.482, 10.381, 12.212], [4.854, 0.355, 13.058], [5.27, 1.856, 12.581]]}, "run_times": ["melt and quench of 2 cells with the learned potential PET-MAD, 64 runs (164 atoms): 2,167 to 7,486 s each on 4 vCPUs (AMD EPYC, Intel Xeon).", "r²SCAN relaxation, 128 runs (164 atoms): 135 to 988 s each on 16 vCPUs (AMD EPYC, Intel Xeon).", "HSE06 single point, 4 runs (164 atoms): 730 to 1,393 s each on 16 vCPUs (AMD EPYC, Intel Xeon)."]}